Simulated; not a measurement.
{"material": "amorphous SiO₂/largely crystalline HfO₂ with an oxide layer of Ho", "family": "dipole layers between amorphous silica and largely crystalline hafnia", "design": {"dopant": "Ho", "codopant": null, "share": 50}, "added_cations_1e14_per_cm2": {"Ho": 7.26}, "method": "Learned potentials made this structure. NEP89 quenched the two films, and PET-MAD relaxed them, and then, with every mass set to 25 u, melted the middle of the stack at 5000 K, held it at 3200 K for 4.5 ps, cooled it to 1400 K in 9 ps and then to 100 K, and relaxed it. r²SCAN in our DFT code at 500 eV (PAW, Γ point, dipole correction) then relaxed it for up to 12 steps, towards 0.12 eV/Å. Atoms tagged 0 stayed where the potentials put them, and those tagged 2 moved as one body. The undoped stacks' and crystalline oxides' values were calculated beforehand in our DFT code, with the same PAW files. A threshold shift is the vacuum step of a blank, which is the same stack with a layer of HfO₂, less this stack's. The learned potential is poor for open 4f shells, so it melted Y in place of Ho, and only the DFT relaxation tells the two apart. There Ho is trivalent, with its 4f electrons held in the core, so their levels are left out of the gap.", "check_against_measurements": "This method missed its check: for six elements, differences between mean shifts were 0.32 V off, where 0.25 was allowed and predicting no change gives 0.44. That supports a large change's direction, and not its size. The other quantities are unchecked. No measured shift was compared for Ho.", "limits": "There is no silicon channel, gate metal or fixed charge, and the layer was put at the interface by hand. The potentials have no explicit long-range electrostatics. PET-MAD's energies favour large dipoles more than r²SCAN's do, so it probably exaggerates differences between layers. The slab's free faces can set its gap. The melt's height is fixed by an assumed volume for each oxide, which the added thickness mostly repeats.", "note": "This is one small glass. Its step scatters from glass to glass by 0.6 to 1.2 V, depending on the layer, so only the mean of many is a prediction. A state's shares are as our DFT code divides it among the atoms, and another division would give other shares.", "caution": "Some of these results are doubtful; see the notes after them.", "zero_of_the_shifts": "The blank only adds HfO₂ to HfO₂, which should shift nothing, yet its vacuum step lies 0.26 ± 0.05 V from that of the stack with no layer, for an unknown cause. So the zero of these shifts is unsure by about that much, and those from the blank were mostly more negative than the measured ones.", "threshold_shift_of_all_cells_V": {"mean": -0.288, "standard_error": 0.065, "cells": 128, "mean_from_the_stack_with_no_layer": -0.023}, "r2SCAN": {"vacuum_step_hafnia_less_silica_eV": -1.386, "slab_gap_eV": 4.027, "highest_filled_state_shares": {"O": 0.94, "Si": 0.0, "Hf": 0.02, "Ho": 0.04}, "lowest_empty_state_shares": {"O": 0.4, "Si": 0.0, "Hf": 0.6, "Ho": 0.0}, "threshold_shift_V": -0.254, "largest_force_left_eV_per_angstrom": 0.096, "dopants": {"Ho": {"effective_coordination_number": 5.18, "oxygen_bond_angstrom": 2.242, "share_of_its_oxygens_on_Si": 0.39, "share_of_its_oxygens_on_Hf": 0.64}}, "Si_O_Si_bridges": 43, "oxygens_on_one_Si": 10, "O_O_bonds": 0}, "HSE06_on_that_structure": {"vacuum_step_hafnia_less_silica_eV": -1.525, "slab_gap_eV": 4.969}, "structure_from_the_learned_potentials": {"cell_angstrom": [10.5, 10.5, 29.0], "elements": "O O Si O Si O Si O O O O Si O Si O O Si O O O O O O Si O O O O Si O O O Si Si Si O O Si O O Si O Si O O Si Si O O Si O Si Si O Si Si O O O O O O O O O O O Si O O Si Si O O Hf Hf O O O Hf Hf O O O O Hf Hf O Hf O Hf Hf O O O O O O O Hf Hf O O O O O O O O O Hf Hf O O O Hf Hf O O Hf O Hf O O O O Hf O Hf Hf O Hf Hf O O O O O Hf O Hf O O O O O Ho O Ho O Ho O Ho Ho O Ho O O O Ho O O Ho O", "tags": "00001100111011010101000000110000100001011011001110101111010001100100101011122122111212212221211121221111211112211212122221222111222112221212122111111111111111111111", "positions_angstrom": [[2.664, 7.051, 7.406], [5.564, 3.476, 7.877], [6.219, 0.589, 6.907], [2.446, 10.055, 8.817], [3.197, 3.292, 13.178], [6.708, 9.68, 9.906], [6.163, 3.412, 6.377], [1.375, 8.033, 5.373], [10.382, 0.03, 12.559], [7.139, 7.087, 10.219], [0.443, 7.297, 12.127], [8.824, 4.387, 7.195], [5.387, 6.78, 14.272], [5.612, 2.831, 11.31], [7.292, 1.156, 8.019], [1.1, 5.32, 10.77], [5.41, 6.345, 5.883], [4.031, 6.993, 9.793], [6.736, 7.254, 5.574], [0.099, 9.91, 10.023], [0.376, 8.959, 7.624], [8.032, 5.595, 7.875], [9.531, 3.603, 8.435], [0.558, 3.048, 8.457], [3.46, 4.846, 8.456], [6.916, 9.828, 6.173], [4.497, 2.599, 12.479], [5.135, 9.416, 14.568], [0.179, 8.973, 6.026], [4.008, 6.889, 5.189], [3.392, 2.081, 8.477], [5.607, 4.732, 5.559], [0.699, 3.773, 11.234], [7.649, 8.38, 6.365], [3.836, 6.4, 8.333], [9.908, 4.815, 6.054], [5.872, 1.86, 5.91], [9.552, 10.278, 11.195], [5.21, 6.528, 7.482], [1.417, 7.729, 9.808], [8.422, 3.565, 12.759], [7.77, 8.082, 7.975], [7.074, 8.529, 10.999], [9.555, 6.698, 9.645], [9.162, 8.438, 5.727], [3.307, 0.58, 7.855], [8.089, 6.827, 8.93], [8.333, 4.979, 13.486], [9.676, 3.668, 11.656], [0.934, 4.253, 5.949], [1.719, 3.157, 12.348], [4.21, 3.451, 8.741], [7.178, 0.722, 9.652], [6.056, 8.396, 12.22], [1.115, 9.168, 9.038], [5.068, 8.217, 13.518], [0.987, 2.714, 5.327], [4.706, 3.727, 10.283], [1.383, 4.032, 7.478], [1.86, 5.415, 5.315], [4.829, 0.07, 7.603], [1.067, 2.875, 9.947], [8.581, 0.903, 10.485], [2.594, 0.757, 6.4], [7.766, 3.491, 6.395], [6.991, 3.385, 11.924], [0.278, 0.039, 5.52], [2.464, 6.873, 5.786], [3.543, 8.012, 12.97], [0.528, 1.597, 7.709], [0.312, 6.803, 10.614], [1.073, 1.298, 6.179], [7.67, 10.3, 19.698], [0.397, 7.704, 15.785], [9.139, 5.516, 19.566], [2.42, 8.84, 23.39], [0.95, 8.843, 21.997], [10.227, 0.101, 20.194], [8.921, 8.851, 21.789], [2.422, 1.838, 23.39], [9.177, 8.856, 19.746], [7.72, 3.843, 16.29], [10.262, 7.153, 20.207], [1.275, 0.091, 23.811], [8.788, 2.306, 13.711], [2.422, 5.336, 23.388], [10.338, 3.589, 22.274], [2.484, 6.917, 19.141], [7.675, 5.342, 23.374], [3.72, 7.089, 23.76], [5.084, 7.091, 22.284], [3.486, 1.994, 19.518], [3.718, 0.089, 23.765], [7.804, 7.385, 19.695], [2.216, 9.225, 18.062], [5.066, 8.882, 18.155], [8.921, 1.841, 21.792], [7.239, 7.345, 16.883], [0.953, 5.339, 21.991], [5.082, 0.09, 22.287], [3.598, 5.295, 19.7], [3.239, 7.407, 16.128], [4.512, 0.113, 20.042], [1.948, 1.429, 18.306], [3.667, 8.844, 21.804], [10.444, 5.548, 18.017], [7.237, 2.074, 18.671], [2.386, 3.784, 19.293], [4.809, 3.548, 20.123], [6.197, 8.842, 21.991], [5.086, 3.59, 22.284], [3.788, 5.664, 15.214], [9.805, 3.563, 19.984], [6.199, 1.839, 21.998], [9.799, 9.063, 17.843], [10.34, 7.091, 22.273], [3.564, 8.684, 19.545], [8.972, 7.094, 23.742], [6.529, 0.088, 23.809], [7.674, 8.842, 23.376], [8.925, 5.342, 21.789], [8.414, 8.948, 16.28], [1.274, 3.591, 23.811], [8.97, 0.093, 23.752], [3.671, 1.837, 21.804], [9.831, 1.522, 17.894], [0.763, 0.06, 17.265], [8.58, 8.971, 11.546], [7.676, 1.839, 23.38], [10.336, 0.093, 22.277], [3.719, 3.586, 23.76], [6.163, 0.308, 18.482], [8.927, 1.668, 19.647], [6.199, 5.342, 21.99], [6.53, 3.594, 23.805], [1.277, 7.088, 23.805], [4.869, 7.146, 20.181], [8.969, 3.592, 23.745], [1.449, 6.865, 17.186], [3.671, 5.336, 21.804], [6.273, 6.894, 18.548], [0.953, 1.842, 21.995], [6.531, 7.092, 23.804], [7.341, 5.126, 18.789], [6.001, 1.558, 10.386], [4.804, 5.522, 18.149], [7.271, 5.779, 15.104], [1.876, 0.004, 15.593], [10.278, 8.522, 13.83], [2.164, 5.108, 16.47], [6.04, 3.687, 17.662], [2.831, 2.519, 14.498], [0.881, 3.492, 17.629], [3.035, 6.589, 11.568], [0.218, 2.575, 15.795], [8.6, 1.959, 15.891], [8.372, 7.972, 14.568], [3.35, 4.941, 13.277], [9.741, 10.358, 15.504], [3.746, 9.5, 16.147], [7.135, 10.461, 16.741], [5.282, 4.619, 15.734], [0.881, 1.501, 14.148], [4.739, 1.714, 17.944]]}, "structure_after_r2SCAN": {"cell_angstrom": [10.5, 10.5, 29.0], "elements": "O O Si O Si O Si O O O O Si O Si O O Si O O O O O O Si O O O O Si O O O Si Si Si O O Si O O Si O Si O O Si Si O O Si O Si Si O Si Si O O O O O O O O O O O Si O O Si Si O O Hf Hf O O O Hf Hf O O O O Hf Hf O Hf O Hf Hf O O O O O O O Hf Hf O O O O O O O O O Hf Hf O O O Hf Hf O O Hf O Hf O O O O Hf O Hf Hf O Hf Hf O O O O O Hf O Hf O O O O O Ho O Ho O Ho O Ho Ho O Ho O O O Ho O O Ho O", "tags": "00001100111011010101000000110000100001011011001110101111010001100100101011122122111212212221211121221111211112211212122221222111222112221212122111111111111111111111", "positions_angstrom": [[2.664, 7.051, 7.406], [5.564, 3.476, 7.877], [6.219, 0.589, 6.907], [2.446, 10.055, 8.817], [3.129, 3.475, 13.177], [6.693, 9.729, 9.854], [6.163, 3.412, 6.377], [1.375, 8.033, 5.373], [10.324, 0.207, 12.446], [7.15, 7.13, 10.232], [0.361, 7.362, 12.119], [8.824, 4.387, 7.195], [5.17, 7.023, 14.17], [5.575, 2.899, 11.32], [7.292, 1.156, 8.019], [1.145, 5.441, 10.699], [5.41, 6.345, 5.883], [4.018, 7.013, 9.786], [6.736, 7.254, 5.574], [0.046, 10.024, 9.934], [0.376, 8.959, 7.624], [8.032, 5.595, 7.875], [9.531, 3.603, 8.435], [0.558, 3.048, 8.457], [3.46, 4.846, 8.456], [6.916, 9.828, 6.173], [4.466, 2.792, 12.52], [5.023, 9.672, 14.466], [0.179, 8.973, 6.026], [4.008, 6.889, 5.189], [3.392, 2.081, 8.477], [5.607, 4.732, 5.559], [0.685, 3.93, 11.166], [7.649, 8.38, 6.365], [3.836, 6.4, 8.333], [9.908, 4.815, 6.054], [5.872, 1.86, 5.91], [9.509, 10.404, 11.098], [5.21, 6.528, 7.482], [1.401, 7.832, 9.848], [8.398, 3.841, 12.63], [7.77, 8.082, 7.975], [7.06, 8.599, 10.962], [9.563, 6.744, 9.603], [9.162, 8.438, 5.727], [3.307, 0.58, 7.855], [8.082, 6.833, 8.929], [8.168, 5.255, 13.321], [9.637, 3.965, 11.518], [0.934, 4.253, 5.949], [1.655, 3.325, 12.318], [4.21, 3.451, 8.741], [7.119, 0.785, 9.645], [6.037, 8.547, 12.179], [1.092, 9.227, 9.03], [4.951, 8.477, 13.411], [0.987, 2.714, 5.327], [4.688, 3.758, 10.27], [1.383, 4.032, 7.478], [1.86, 5.415, 5.315], [4.829, 0.07, 7.603], [1.058, 2.933, 9.954], [8.523, 1.025, 10.447], [2.594, 0.757, 6.4], [7.766, 3.491, 6.395], [6.98, 3.465, 11.853], [0.278, 0.039, 5.52], [2.464, 6.873, 5.786], [3.458, 8.363, 12.767], [0.528, 1.597, 7.709], [0.286, 6.88, 10.607], [1.073, 1.298, 6.179], [7.342, 10.705, 19.414], [0.19, 7.969, 15.539], [8.821, 5.954, 19.315], [2.094, 9.293, 23.125], [0.624, 9.296, 21.732], [9.895, 0.533, 19.951], [8.594, 9.304, 21.524], [2.096, 2.291, 23.125], [8.874, 9.297, 19.463], [7.595, 4.184, 16.157], [9.944, 7.593, 19.939], [0.948, 0.545, 23.546], [8.906, 2.652, 13.61], [2.095, 5.789, 23.123], [10.012, 4.043, 22.01], [2.179, 7.352, 18.87], [7.349, 5.795, 23.109], [3.393, 7.542, 23.495], [4.758, 7.544, 22.019], [3.183, 2.44, 19.271], [3.392, 0.542, 23.5], [7.49, 7.833, 19.424], [1.956, 9.731, 17.828], [4.757, 9.308, 17.882], [8.595, 2.294, 21.527], [6.928, 7.736, 16.64], [0.627, 5.792, 21.726], [4.756, 0.544, 22.022], [3.306, 5.734, 19.422], [2.983, 7.699, 15.947], [4.214, 0.554, 19.787], [1.6, 1.873, 18.151], [3.341, 9.298, 21.539], [10.126, 5.929, 17.775], [6.85, 2.504, 18.552], [2.07, 4.231, 19.079], [4.513, 4.021, 19.851], [5.87, 9.295, 21.726], [4.759, 4.043, 22.019], [3.621, 5.905, 15.19], [9.503, 3.994, 19.71], [5.872, 2.292, 21.733], [9.481, 9.489, 17.551], [10.014, 7.544, 22.008], [3.247, 9.14, 19.273], [8.645, 7.547, 23.477], [6.202, 0.542, 23.544], [7.347, 9.295, 23.111], [8.598, 5.796, 21.524], [8.069, 9.359, 16.007], [0.948, 4.044, 23.546], [8.644, 0.546, 23.488], [3.344, 2.29, 21.539], [9.418, 1.884, 17.701], [0.468, 0.545, 16.975], [8.57, 9.078, 11.489], [7.35, 2.293, 23.115], [10.01, 0.546, 22.012], [3.392, 4.039, 23.495], [5.832, 0.747, 18.219], [8.56, 2.085, 19.434], [5.872, 5.795, 21.725], [6.203, 4.047, 23.54], [0.951, 7.541, 23.54], [4.548, 7.569, 19.905], [8.643, 4.045, 23.48], [1.169, 7.142, 16.957], [3.344, 5.79, 21.539], [5.959, 7.328, 18.292], [0.626, 2.295, 21.73], [6.204, 7.546, 23.539], [7.007, 5.565, 18.572], [5.942, 1.586, 10.426], [4.476, 5.946, 17.796], [7.1, 6.07, 14.941], [1.584, 0.214, 15.313], [10.054, 8.73, 13.657], [1.889, 5.365, 16.306], [5.799, 4.09, 17.476], [2.697, 2.697, 14.468], [0.545, 3.836, 17.517], [2.98, 6.776, 11.555], [0.138, 2.538, 15.805], [8.374, 2.257, 15.714], [8.137, 8.222, 14.387], [3.232, 5.136, 13.248], [9.418, 10.672, 15.216], [3.442, 9.766, 15.897], [6.867, 10.951, 16.498], [5.158, 4.833, 15.516], [0.707, 1.735, 13.963], [4.42, 2.176, 17.708]]}, "notes_on_the_results": {"known_limit": "Where our DFT code holds a lanthanide's 4f shell in the core, it uses pslibrary's PAW files with an added f projector. That projector was set by agreement with VASP, so a repeat in VASP isn't wholly independent. "}, "run_times": ["melt and quench of 2 cells with the learned potential PET-MAD, 64 runs (164 atoms): 2,412 to 5,199 s each on 4 vCPUs (AMD EPYC, Intel Xeon).", "r²SCAN relaxation in our DFT code, 128 runs (164 atoms): 117 to 1,041 s each on 16 vCPUs (AMD EPYC, Intel Xeon).", "HSE06 single point in our DFT code, 4 runs (164 atoms): 493 to 879 s each on 16 vCPUs (AMD EPYC, Intel Xeon)."]}